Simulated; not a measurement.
{"fragment": "RuF4", "formula": "RuF4", "face": "Ru(0001)", "about": "Part of a network of reactions for the thermal atomic layer deposition of Ru on itself. The slab was cut from the crystal at rev-vdW-DF2's lattice (a = 2.711, c = 4.276 Å), and is 6.4 Å thick, with its lowest 50% of atoms held. In rev-vdW-DF2's tests of this slab with Cl, CO and an adatom, a finer k-mesh than the energies' moved an energy of adsorption by up to 0.01 eV (0.5%), a wider cell (where the site was the same) by 0.01 eV (0.6%), and more held layers by 0.07 eV (3.3%), where the percentages are of those energies' mean size.", "method": "Plane-wave PAW DFT. rev-vdW-DF2 made the structures and vibrations, from starts that learned potentials proposed, and r²SCAN+rVV10, optB88-vdW and RPBE are single points on those structures. optB88-vdW is close kin to rev-vdW-DF2, so their agreement shows little, and RPBE has no dispersion, so it binds large fragments too weakly. A star marks what is adsorbed. Each fragment is alone in its cell on a clean face, where a film that grows is crowded and rough. Energies are electronic, with no zero-point energy unless they say so. The slab is Ru64, with its lowest 32 atoms held, in a cell of 1.02 nm² by 22.5 Å, with a dipole correction. Its k-mesh is 2×2 shifted for structures and 3×3 shifted for energies, which are extrapolated from a Gaussian smearing of 0.2 eV. Each energy had a search for lower electronic states. rev-vdW-DF2's also tested for a magnet, and the other methods have spin only where it found one. Free molecules and solids were relaxed in rev-vdW-DF2 too, in cells and meshes of their own, and each method has one cutoff for them and the slab. Atoms count as bonded within 1.22 times the sum of their covalent radii plus 0.1 Å, and hollows of different stacking aren't told apart. Wavenumbers are with the slab held still, so by the reduced mass the stretch of a bond to one of its atoms is too low, by up to about half where that atom is much the lighter.", "search": "The learned potential PET-MAD relaxed 112 starts, which were made by docking it at random sites. It then tried 96 changes to the lowest. Another learned potential relaxed 144 more starts. DFT relaxed 4 of the proposed structures.", "known_errors": ["Against 9 binding energies of H, O and small molecules on Ru, Rh and Ir, derived from measurements, the mean absolute error was 0.33 eV (29% of the mean size) in rev-vdW-DF2, 0.49 (43%) in r²SCAN+rVV10, 0.33 (29%) in optB88-vdW and 0.29 (25%) in RPBE. In rev-vdW-DF2, all of them were too strong. RPBE's error is mostly that of NH₃ and two alkanes, which it binds too weakly or not at all. In rev-vdW-DF2, 7 differences between them of over 0.2 eV (0.61 on average) were 25% off, and 100% had the right sign. So rev-vdW-DF2 missed our pass mark (0.2 eV and 25%, with differences under 50% off and 85% right in sign). Trends between faces are barely tested. No measured case had a halogen, a precursor or a large ligand, or was on Mo or a compound.", "In all 26 whole reactions that were checked against tabulated enthalpies (of metal halides, carbonyls and RuO₄), all four methods put the way from the gaseous precursor to the film too far uphill, by a mean 1.6 to 1.9 eV a molecule (47% to 57% of the mean size). Their spread doesn't show this error, and how it's shared among the steps is unknown.", "A random 75 early fragments were searched again, about three times as hard and from another seed. In rev-vdW-DF2 that found a state over 0.1 eV lower (3% of a mean formation energy) in 6 of them, by at most 0.8 eV. The larger ones among them had had about 50 to 65 starts on PET-MAD, where later ones have 112."], "first_starts_that_became_something_else_on_PET-MAD": {"RuF3* + F*": 8}, "adsorption_energy_eV": {"reaction": "RuF4(g) → RuF4*", "unpaired_electrons_in_the_gas": 4, "rev-vdW-DF2": -4.07, "r²SCAN+rVV10": -4.28, "optB88-vdW": -4.19, "RPBE": -2.42, "range": "1.86 eV, 50% of their mean size (0.21 eV without RPBE)", "signs": "agree"}, "formation_energy_eV": {"reaction": "Ru(solid) + 4 HF(g) → RuF4* + 2 H2(g)", "rev-vdW-DF2": 0.0, "r²SCAN+rVV10": -0.71, "optB88-vdW": -0.47, "RPBE": 1.15, "range": "1.86 eV, 319% of their mean size (0.71 eV without RPBE)", "signs": "differ, but only by RPBE's"}, "desorption": {"about": "Whole, by detailed balance with an ideal gas, assuming that every collision sticks with no barrier, on 15 sites a nm². It may react sooner. The adsorbate's atoms vibrate harmonically on a rigid slab, with imaginary modes and those under 50 cm⁻¹ raised to that, which understates the entropy of what is loosely bound.", "°C": [200, 300, 400], "rev-vdW-DF2_zero_point_change_on_adsorbing_eV": 0.0, "free_energy_of_adsorption_at_10_Pa_eV": {"rev-vdW-DF2": [-2.64, -2.36, -2.07], "r²SCAN+rVV10": [-2.85, -2.56, -2.28], "optB88-vdW": [-2.76, -2.47, -2.19], "RPBE": [-0.99, -0.7, -0.42]}, "log10_rate_constant_per_s": {"rev-vdW-DF2": [-24.4, -17.0, -11.8], "r²SCAN+rVV10": [-26.6, -18.8, -13.4], "optB88-vdW": [-25.6, -18.0, -12.7], "RPBE": [-6.8, -2.5, 0.6], "range": [19.8, 16.3, 14.0], "range_without_RPBE": [2.2, 1.8, 1.6]}}, "in_rev-vdW-DF2": {"bonded": "Ru to 1 Ru; F to 1 Ru (×4)", "bonds_to_the_slab_Å": {"Ru1–Ru(s)": [2.23], "F2–Ru(s)": [2.21], "F3–Ru(s)": [2.22], "F4–Ru(s)": [2.22], "F5–Ru(s)": [2.21]}, "own_bonds_Å": {"Ru1–F2": 2.04, "Ru1–F3": 2.04, "Ru1–F4": 2.05, "Ru1–F5": 2.04}, "bader_charge_e": -1.38, "bader_charges_e": {"Ru1": 1.17, "F2": -0.64, "F3": -0.64, "F4": -0.64, "F5": -0.64}, "work_function_eV": {"clean": 5.3, "with_it": 5.53}, "d_band_centre_of_the_bonded_atoms_when_clean_eV": -1.46, "largest_move_of_a_slab_atom_Å": 0.09, "wavenumbers_cm-1": "67 73 80 158 159 224 229 230 237 251 272 388 401 413 416", "poses_and_their_eV_above_it_on_the_structures_mesh": [["Ru to 1 Ru; F to 1 Ru (×4)", 0.0], ["Ru to 3 Ru; F to 1 Ru (×4)", 0.03], ["Ru to 3 Ru; F to 1 Ru (×4)", 0.14]], "structure_Å": "Ru1 0.00 0.00 2.14; F2 0.66 -1.93 2.11; F3 -2.01 -0.39 2.10; F4 -0.66 1.93 2.10; F5 2.00 0.39 2.11; Ru(s) -0.02 0.01 -0.09; Ru(s) 1.31 -2.35 0.04; Ru(s) -2.74 -0.02 0.05; Ru(s) -1.36 2.38 0.05; Ru(s) 2.69 0.04 0.04"}, "doubts": ["Some of these results are doubtful; see the notes after them."], "notes_on_the_results": {"doubts": ["In DFT 1 of its 4 starts didn't stay whole, and the lowest of those became RuF3* + F*, so this minimum may be a high and short-lived one, whose energy is no guide to how strongly the face binds it."]}, "run_times": ["a search for a fragment's poses with the learned potential PET-MAD (69 atoms): 479 s on 16 vCPUs (AMD EPYC).", "relaxations with a learned potential, and not DFT (69 atoms): 10 s on one shared H100.", "rev-vdW-DF2 relaxation of a slab, 5 runs (64 to 69 atoms): 29 to 201 s each on 16 vCPUs (AMD EPYC).", "rev-vdW-DF2 single point on a slab, with a search for lower electronic states, 4 runs (64 to 69 atoms): 16 to 465 s each on 16 vCPUs (AMD EPYC).", "r²SCAN+rVV10 single point on a slab, with a search for lower electronic states, 2 runs (64 to 69 atoms): 130 to 208 s each on 16 vCPUs (AMD EPYC).", "optB88-vdW single point on a slab, with a search for lower electronic states, 2 runs (64 to 69 atoms): 32 to 59 s each on 16 vCPUs (AMD EPYC).", "RPBE single point on a slab, with a search for lower electronic states, 2 runs (64 to 69 atoms): 24 to 59 s each on 16 vCPUs (AMD EPYC).", "rev-vdW-DF2 force constants of an adsorbate by finite differences in the DFT code (69 atoms): 494 s on 16 vCPUs (AMD EPYC)."]}